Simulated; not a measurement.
{"formula": "Rb2IrH7", "space_group": "C2/c", "property": "Mössbauer parameters", "of": {"nucleus": "193Ir"}, "method": {"name": "r²SCAN", "program": "dft", "known_error": "These runs use's own PAW data, which differ from the ground state's."}, "notes": ["Spin–orbit coupling is left out, which can move the gradients at and beside Ir. In our tests it moved some heavy elements' by next to nothing, and Bi's in Bi₂Se₃ by over half.", "The remaining notes are on the crystal's structure and ground state.", "The gap in r²SCAN is typically 20 to 30% too narrow, by our tests.", "With spin–orbit coupling a gap in r²SCAN is usually too narrow, so it needn't be nearer the real one than the gap without."], "structure": {"cell": {"a": 13.287, "b": 5.369, "c": 10.634, "beta": 127.02}, "sites": [["Rb", "8f", 0.1575, 0.0005, 0.0531], ["Ir", "4e", 0, 0.4964, 0.25], ["H", "4e", 0, 0.7969, 0.25], ["H", "8f", 0.0604, 0.2534, 0.2239], ["H", "8f", 0.0788, 0.4002, 0.6887], ["H", "8f", 0.1259, 0.4971, 0.4386]], "relaxed_in": "r²SCAN", "starting_structure": "a guess, made by putting other elements into another crystal's structure, and relaxing or resizing it with learned potentials"}, "values": {"sites": {"Ir": {"isomer_shift_mm_per_s": 0.89, "quadrupole_splitting_mm_per_s": -2.63, "Vzz_1e21_V_per_m2": -16.8, "asymmetry": 0.3, "Vzz_axis": "towards a neighbouring H"}}}, "ground_state": {"method": "r²SCAN", "program": "dft", "energy_above_hull_meV_per_atom": 8, "magnetic_order": "none"}, "notes_on_the_results": {"notes": ["The parameters are for atoms at rest. Velocities are for the γ ray of 73 keV. The splitting has the sign of eQVzz, for the ground level's tabulated quadrupole moment Q of +751 mb (Stone, IAEA, INDC(NDS)-0833, 2021).", "By Löwdin's projections in the DFT code, Ir's d orbitals hold 7.93 electrons, and dxy + dx²−y² − (dxz + dyz)/2 − dz² is −0.45, with z along the axis of Vzz. These counts move charge from anions to cations, so they compare only between sites with like neighbours, and to about 0.03 electron. A positive imbalance makes Vzz more positive, but uneven p orbitals, which aren't counted, often outweigh it.", "The isomer shift is against Ir metal, from the density at the nucleus by a straight line that is fitted to the measured shifts of 7 sites. So few sites make the known error itself unsure, and five of them are complex ions, which we calculated in salts of our own choice.", "The remaining notes are on the crystal's structure and ground state.", "The crystal lies 8 meV per atom above another structure of this formula, one from our own calculations in space group P2_1."]}, "run_times": {"this_property": ["r²SCAN single point with electric field gradients (20 atoms, 160 k-points): 49 s on 4 vCPUs (Intel Xeon).", "r²SCAN single point (20 atoms, 160 k-points): 10 s on 16 vCPUs (Intel Xeon).", "Together these used 5.9 vCPU-minutes."]}}